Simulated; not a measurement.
{"formula": "V3ZnC", "space_group": "Cmcm", "property": "magnetic moments under pressure", "method": {"name": "r²SCAN, from cells of slightly less and more volume with the shape and atoms relaxed, at 0 K", "program": "dft", "known_error": "In our tests of r²SCAN on three strongly magnetic metals, the net moment's fall with pressure was within 12% of the measured one in two of them, but three times too small in YFe₂, and in 29 crystals whose d ln m/d ln V was 1 or more, another meta-GGA found no magnetic order in half, and typically differed by a factor of two in the rest."}, "caution": "The crystal's structure or ground state is in some doubt; see the notes after the results.", "values": {"log_moment_slope_with_log_volume": 18.6, "hydrostatic_bulk_modulus_GPa": 178}, "structure": {"cell": {"a": 2.883, "b": 10.168, "c": 8.144}, "sites": [["V", "4c", 0, 0.0353, 0.25], ["V", "8f", 0, 0.369, 0.0301], ["Zn", "4c", 0, 0.7512, 0.25], ["C", "4a", 0, 0, 0]], "relaxed_in": "r²SCAN", "starting_structure": "a calculated one from the Alexandria database"}, "ground_state": {"method": "r²SCAN", "program": "dft", "energy_above_hull_meV_per_atom": 52, "magnetic_order": "antiferromagnetic", "kind_of_order_is_decided_in_this_method": false}, "notes_on_the_results": {"notes": ["With 2% less and more volume (steps of 0.02 in ln V), and the shape and atoms relaxed, in the same magnetic order, the pressure changes by +3.74 and −3.37 GPa, which is a bulk modulus of 178 GPa. Each 1% of volume changes a by 0.24%, b by 0.38% and c by 0.38%.", "The integral of the spin density's size, which is 0.16 μB per atom, changes by −43.30% when squeezed and by +30.96% when stretched, so d ln m/d ln V is 18.56.", "The remaining notes are on the crystal's structure and ground state.", "The magnetic order is undecided, since the lowest states are too close to rank with confidence. DFT often gives a metal weak moments that the real one lacks, so this one's may not be real."]}, "run_times": {"this_property": ["r²SCAN relaxation in a fixed cell, 11 runs (20 atoms, 360 k-points, spin-polarised): from 50 s (2 steps) to 2.9 min (4 steps) on 16 vCPUs, summing to 16 min."]}}